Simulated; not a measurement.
{"formula": "ThOS", "space_group": "P4/nmm", "property": "relaxed structure and ground state", "method": {"name": "r²SCANh", "program": "dft", "in_general": "The crystal is relaxed with density functional theory in a plane-wave PAW code, using r²SCANh, a hybrid of r²SCAN with a tenth of exact exchange, with spin. DFT starts from a learned potential's guess (PET-MAD or PET-OMat) where that lies near the starting structure, and from the starting structure too where the guess goes far. A few collinear magnetic orders are tried wherever a moment survives, and the relaxation keeps the starting symmetry unless such an order lowers it. All this is at 0 K, for perfectly ordered crystals, without zero-point energy, spin–orbit coupling, a Hubbard U or long-range dispersion forces. Here r²SCAN relaxes each crystal first and searches its magnetic orders. r²SCANh then relaxes it again on a coarser k-mesh, and its energy is corrected to the usual mesh by the change that r²SCAN shows between the two. That leaves an error of about 2 meV per atom in an insulator, and up to 20 in a metal. Where both functionals give a crystal no moments and a gap of over 0.15 eV, and r²SCAN shows that the coarser mesh displaces its structure, that is corrected in the same way."}, "notes": ["Thorium has no stable isotope, so this crystal is radioactive."], "values": {"volume_Å3_per_atom": 17.78, "density_g_per_cm3": 8.72, "formation_energy_eV_per_atom": -3.412, "band_gap_eV": 2.13, "least_direct_gap_eV": 2.13, "magnetic_order": "none"}, "structure": {"origin_choice": 2, "cell": {"a": 3.971, "c": 6.764}, "sites": [["Th", "2c", 0.25, 0.25, 0.1993], ["O", "2a", 0.75, 0.25, 0], ["S", "2c", 0.25, 0.25, 0.6393]], "relaxed_in": "r²SCANh", "starting_structure": "a measured one from the Crystallography Open Database", "before_relaxation": {"space_group": "P4/nmm", "origin_choice": 2, "cell": {"a": 3.958, "c": 6.747}, "sites": [["Th", "2c", 0.25, 0.25, 0.2008], ["O", "2a", 0.75, 0.25, 0], ["S", "2c", 0.25, 0.25, 0.6383]]}}, "measured": ["Measured at 100 K: a = 3.958 Å and c = 6.747 Å (Koscielski et al., Inorganic Chemistry, 2012; COD 4329799). The relaxed volume is 0.9% larger. In the measured cell, the relaxed fractional coordinates put every atom within 0.01 Å of its measured place."], "notes_on_the_results": {"notes": ["Relaxed ThOS: space group P4/nmm, 6 atoms in the primitive cell, 17.78 Å³ per atom, 8.72 g/cm³", "Neighbours: Th has 4 O at 2.40 Å and 5 S (1 at 2.98 and 4 at 3.01 Å) [1 more S at 3.79 Å]. O has 4 Th at 2.40 Å. S has 5 Th (1 at 2.98 and 4 at 3.01 Å). The shortest Th–Th distance is 3.89 Å.", "Formation energy: −3.412 eV per atom, from fcc Th (space group Fm-3m), O₂ molecules and orthorhombic S₈ (space group Fddd).", "Magnetism: no moments.", "r²SCAN had relaxed the crystal to 17.85 Å³ per atom.", "Band gap (r²SCANh): 2.13 eV, direct, at Γ. On this structure r²SCAN's gap is 1.52 eV, and direct."]}, "run_times": {"this_calculation": ["r²SCAN single point, 4 runs (6 atoms): from 5 s (75 k-points) to 15 s (384 k-points) on 4 vCPUs, summing to 33 s.", "r²SCAN relaxation (6 atoms, 96 k-points, 7 steps): 8 s on 4 vCPUs (Intel Xeon).", "r²SCANh relaxation (6 atoms, 75 k-points, 5 steps): 19 s on 16 vCPUs (AMD EPYC).", "r²SCAN single point with band energies, 2 runs (6 atoms, 96 k-points): 8 s (bands at 3 k-points) and 11 s (bands at 78 k-points) on 4 vCPUs (Intel Xeon).", "r²SCANh single point (6 atoms, 108 k-points): 5 s on 16 vCPUs (AMD EPYC).", "Together these used 10 vCPU-minutes."]}}